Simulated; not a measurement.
{"formula": "MgHgSn2As4", "space_group": "I-4", "property": "quasiparticle band gap", "method": {"name": "G₀W₀ from HSE06, without phonons or spin–orbit coupling, but for the values that name the coupling", "program": "dft", "known_error": "In our tests on six crystals whose gaps in r²SCAN are too narrow to start from, G₀W₀ from HSE06 without spin–orbit coupling was 0.1 to 0.5 eV wider than the measured gap."}, "notes": ["For the gap with spin–orbit coupling, each band edge is moved as the coupling moves it in r²SCAN.", "The DFT code gives the quasiparticle levels, and our own scripts extrapolate them in plane waves and k-points and interpolate them onto a denser mesh of k-points.", "The remaining notes are on the crystal's structure and ground state.", "The ground state's two gaps alone don't show whether spin–orbit coupling has inverted the bands."], "values": {"band_gap_eV": 0.56, "gap_type": "direct", "valence_top_at": "Γ", "conduction_bottom_at": "Γ", "least_direct_gap_eV": 0.56, "numerical_error_eV": 0.06, "quasiparticle_weight_at_valence_top": 0.74, "quasiparticle_weight_at_conduction_bottom": 0.76, "gap_between_the_same_states_in_HSE06_eV": 0.46, "gap_between_the_same_states_with_bare_exchange_eV": 4.6, "band_gap_with_spin_orbit_eV": 0.47, "least_direct_gap_with_spin_orbit_eV": 0.47}, "structure": {"cell": {"a": 6.095, "c": 11.921}, "sites": [["Mg", "2a", 0, 0, 0], ["Hg", "2c", 0, 0.5, 0.25], ["Sn", "2b", 0, 0, 0.5], ["Sn", "2d", 0, 0.5, 0.75], ["As", "8g", 0.2467, 0.2518, 0.8766]], "relaxed_in": "r²SCAN+rVV10", "starting_structure": "a calculated one from the Open Quantum Materials Database"}, "ground_state": {"method": "r²SCAN+rVV10", "program": "dft", "energy_above_hull_meV_per_atom": 13, "band_gap_eV": 0.17, "band_gap_with_spin_orbit_eV": 0.08, "magnetic_order": "none"}, "notes_on_the_results": {"notes": ["On 64 k-points, with the screening and the empty bands cut off at 100 eV, G₀W₀'s gap is an unconverged 0.58 eV. Extrapolating the mesh, from 32 and 64 points, changes that by +0.04 eV. Extrapolating the basis, by runs with harder PAW files and cutoffs of up to 260 eV on a coarser mesh, and by a remainder that is fitted to higher cutoffs in small cells, changes it by −0.07 eV. The numerical error is about ±0.06 eV, mostly from the basis.", "With the coupling, r²SCAN's least direct gap is 0.10 eV. Its bands are taken not to be inverted, since the states on the gap's two sides don't exchange their weights on the elements."]}, "run_times": {"this_property": ["G₀W₀@HSE06 quasiparticle energies with their ground state, 4 runs (8 atoms): from 18 s (4 k-points, 608 bands, 105 eV screening cutoff) to 56 s (4 k-points, 2,175 bands, 260 eV screening cutoff) on 16 vCPUs (AMD EPYC), summing to 2.4 min.", "G₀W₀@HSE06 quasiparticle energies with their ground state (8 atoms, 4×4×4 k-mesh, 562 bands, 100 eV screening cutoff): 48 s on 60 vCPUs (Intel Xeon).", "G₀W₀@HSE06 quasiparticle energies with their ground state (8 atoms, 4 k-points, 562 bands, 100 eV screening cutoff): 28 s on 4 vCPUs (AMD EPYC).", "r²SCAN+rVV10 single point with band energies (8 atoms, 5×5×5 k-mesh, bands at 11 k-points): 10 s on 4 vCPUs (AMD EPYC).", "r²SCAN single point, 2 runs (8 atoms): 10 s (4×4×4 k-mesh) and 21 s (200 k-points) on 4 vCPUs (Intel Xeon Platinum 8259CL).", "r²SCAN single point with band energies, 3 runs (8 atoms, 5×5×5 k-mesh): from 15 s (bands at 3 k-points) to 30 s (bands at 97 k-points) on 4 vCPUs (Intel Xeon), summing to 62 s.", "r²SCAN+SOC single point with band energies, 2 runs (8 atoms, 75 k-points): 10 s (bands at 6 k-points) and 17 s (with a search for the band edges over many further k-points) on 16 vCPUs (AMD EPYC).", "r²SCAN single point with band energies (8 atoms, 75 k-points, bands at 6 k-points): 9 s on 4 vCPUs (AMD EPYC).", "Together these used 1.7 vCPU-hours."]}}